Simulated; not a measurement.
{"formula": "TbCo2Ge2", "space_group": "I4/mmm", "property": "phonon-limited electrical resistivity", "method": {"name": "An attempt at harmonic phonons and their coupling to each spin's electrons by linear response in PBEsol, without spin–orbit coupling", "program": "our DFT code", "known_error": "It leaves out magnons and disorder of the spins, and in our tests it gave 0.24 to 0.79 times the measured resistivities of seven magnets that are ordered at 300 K, and Fe's current a polarisation of 21%, against 77% measured in a film (arXiv:2412.20531), but no crystal in those tests has 4f moments."}, "notes": ["It's in PBEsol since we don't run r²SCAN's linear response on magnets.", "The remaining notes are on the crystal's structure and ground state.", "Tb is calculated as trivalent, with its 4f electrons held in the core, so their moment and levels are left out. Its PAW file is pslibrary's, regenerated with an added f projector that was set by agreement with VASP.", "r²SCAN can give a metal moments that are too large, or that the real one lacks, and can choose the wrong order."], "caution": "The crystal's structure or ground state is in some doubt; see the notes after the results.", "structure": {"cell": {"a": 4.008, "c": 9.843}, "sites": [["Tb", "2a", 0, 0, 0], ["Co", "4d", 0, 0.5, 0.25], ["Ge", "4e", 0, 0, 0.3693]], "relaxed_in": "r²SCAN", "starting_structure": "a measured one from the Crystallography Open Database"}, "values": {"resistivity_300K_microohm_cm": null}, "measured": ["The measured Néel temperature of its Tb atoms is about 33 K, by magnetic susceptibility, on a single crystal (Kong et al., arXiv:1311.3321, 2013). The calculation holds the 4f electrons of Tb in the core, and so leaves out their moments."], "ground_state": {"method": "r²SCAN", "program": "our DFT code", "energy_above_hull_meV_per_atom": 0, "magnetic_order_without_4f_moments": "antiferromagnetic"}, "notes_on_the_results": {"notes": ["No value is given. PBEsol loses its moments, so the response would be of another state than the ground state's. Either state may be the real one.", "The remaining notes are on the crystal's structure and ground state.", "In its magnetic order, a distortion strains the crystal by up to 1.1%, which is averaged out in the structure that is given."]}, "run_times": {"this_property": ["Our DFT code, PBEsol single point, 2 runs (10 atoms): 7 s (72 k-points, spin-polarised) and 15 s (640 k-points) on 4 vCPUs (AMD EPYC).", "Our DFT code, PBEsol single point (10 atoms, 640 k-points, spin-polarised): 16 s on 16 vCPUs (AMD EPYC).", "Our DFT code, PBEsol relaxation (10 atoms, 240 k-points, spin-polarised, 8 steps): 36 s on 16 vCPUs (AMD EPYC).", "Together these used 15 vCPU-minutes."]}}